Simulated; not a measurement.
{"formula": "Rb2NaZnF6", "space_group": "Fm-3m", "property": "plasma frequency and Fermi velocity", "method": {"name": "r²SCAN", "program": "The DFT code and BoltzTraP2 26.3.1", "known_error": "In our tests on 28 metals, its plasma frequencies missed the measured ones by 13% in the median and were mostly too high, most of all in the magnets Fe and FeSn, at 1.7 and 2.6 times the measured."}, "notes": ["BoltzTraP2 interpolated the bands from 145 irreducible k-points. The sums over the Fermi surface are at 300 K, without spin–orbit coupling. The plasma frequency is Drude's, unscreened. All electrons are taken to have one mean free path λ, which isn't calculated. Correlations that make electrons heavier are left out.", "These are the figures of the magnetic order that is given, and can change much with that order.", "The remaining notes are on the crystal's structure and ground state.", "Without a U, r²SCAN can turn an insulating oxide or halide with moments into a metal.", "r²SCAN can give a metal moments that are too large, or that the real one lacks, and can choose the wrong order."], "caution": "The crystal's structure or ground state is in some doubt; see the notes after the results.", "values": {"plasma_frequency_eV": 0.71, "rms_fermi_velocity_1e5_m_per_s": 0.62, "resistivity_times_mean_free_path_1e-16_ohm_m2": 72.6, "spin_polarisation_of_current_percent": -100}, "structure": {"cell": {"a": 8.41}, "sites": [["Rb", "8c", 0.25, 0.25, 0.25], ["Na", "4a", 0, 0, 0], ["Zn", "4b", 0.5, 0.5, 0.5], ["F", "24e", 0.2688, 0, 0]], "relaxed_in": "r²SCAN", "starting_structure": "a calculated one from the Alexandria database"}, "ground_state": {"method": "r²SCAN", "program": "dft", "energy_above_hull_meV_per_atom": 0, "magnetic_order": "ferromagnetic"}, "notes_on_the_results": {"notes": ["The mean plasma frequency is 0.00 eV for the majority spin and 0.71 eV for the minority spin, which add in squares. In these sums the two spins have 0.00 and 0.76 states per eV and atom. With one relaxation time, the current's spin polarisation is 100%, in favour of the minority spin.", "The remaining notes are on the crystal's structure and ground state.", "The Zn ions lie on a symmetry axis and, by a rough count from the net moment, may have their d level partly filled. Uniform strains that split it led to no clearly lower state, but no run started from a Jahn–Teller distortion that alternates from ion to ion. So r²SCAN could have missed a gap that needs such a distortion, or an order of the orbitals or charges."]}, "run_times": {"this_property": ["r²SCAN single point with band energies, 5 runs (10 atoms, 1,024 k-points, spin-polarised): from 11 s (bands at 29 k-points) to 46 s (bands at 320 k-points) on 16 vCPUs (Intel Xeon), summing to 1.9 min.", "BoltzTraP2, band interpolation and Boltzmann transport, 3 runs (10 atoms, 2 bands): from 3 s (29 irreducible k-points) to 3 s (145 irreducible k-points) on 4 vCPUs (AMD EPYC), summing to 9 s.", "Together these used 30 vCPU-minutes."]}}